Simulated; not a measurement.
{"formula": "Ag6NiF12", "space_group": "R-3", "property": "magnetic ground state among collinear orders", "method": {"name": "r²SCAN+U (U = 2.4 eV on Ni)", "program": "dft", "known_error": "On oxides and halides with a U in our tests, it told rightly whether a magnet has a net moment or is an antiferromagnet in 158 of 184, missed measured ordered moments by 0.3 μB on average, and gave an order to 10 of 11 that really have none. Its competing phases and elements may have used one too. Put on one zero, their energies agreed within 0.13 meV per atom in nine of ten, but about one magnetic run in fifty ended in another state."}, "notes": ["The moments are spins alone, and a site's is that within a sphere whose radius is about 0.4 of its atom's shortest bond.", "A label such as F1 counts that element's sites, in the structure's order."], "caution": "Some of these results are doubtful; see the notes after them.", "structure": {"cell": {"a": 10.104, "c": 9.097}, "sites": [["Ag", "18f", 0.0541, 0.2556, 0.657], ["Ni", "3a", 0, 0, 0], ["F", "18f", 0.0453, 0.1822, 0.8823], ["F", "18f", 0.0207, 0.2393, 0.4096]], "relaxed_in": "r²SCAN+U (U = 2.4 eV on Ni)", "starting_structure": "a calculated one from the Alexandria database"}, "values": {"magnetic_order": "ferrimagnetic", "kind_of_order_is_decided_in_this_method": true, "net_moment_μB_per_formula_unit": 2.0, "magnetisation_T": 0.087, "site_moments_μB": {"Ag": 0.4, "Ni": -1.62, "F1": 0.05, "F2": 0.16}, "spin_polarisation_at_fermi_level_percent": -100, "whole_band_gap_of_the_insulating_spin_eV": 2.94, "list_of_orders": [{"order": "the ground state's order (spins opposed in none of the Ag–Ag pairs at 3.63 Å, all of the Ag–Ni pairs at 3.65 Å and all at 3.93 Å)", "energy_meV_per_magnetic_atom": -20}, {"order": "spins opposed in 1/3 of the Ag–Ag pairs at 3.63 Å, 5/6 of the Ag–Ni pairs at 3.65 Å and 5/6 at 3.93 Å", "energy_meV_per_magnetic_atom": -2.9}, {"order": "spins opposed in all of the Ag–Ag pairs at 3.63 Å, none of the Ag–Ni pairs at 3.65 Å and all at 3.93 Å", "energy_meV_per_magnetic_atom": -2.5}, {"order": "parallel spins", "energy_meV_per_magnetic_atom": 0}]}, "ground_state": {"method": "r²SCAN+U", "program": "dft", "energy_above_hull_meV_per_atom": 14}, "notes_on_the_results": {"notes": ["By their coarse meshes of k-points, the list's energies can be several meV off.", "The polarisation is averaged over about 0.1 eV, and is negative since it favours the minority spin.", "Spins are parallel out to 3.64 Å, and opposed in all of the Ag–Ni pairs at 3.67 Å and in none of the Ag–Ag pairs at 3.68 Å. The pairs that F bridges at over 140° are Ag–F–Ni at 3.91 Å (141°), all opposed.", "This is the lowest state found from 22 collinear starts. The list's distances and energies, per Ag or Ni atom, are from rougher runs with fewer k-points, on the structure relaxed from parallel spins. With the two compared states relaxed and with the full k-points, this state lies 26 meV per Ag or Ni atom below parallel spins. The list leaves out further states, from −1.3 up.", "The electrons with a U may settle in several states, and this is the lowest that a search found in this cell.", "It is a half-metal, with its gap in the majority spin.", "The crystal comes out as a metal with its U, which suits insulators: a U favours moments, and an order of charges or orbitals that would open a gap can be missed."]}}